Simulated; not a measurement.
{"formula": "Ca2CrVO6", "space_group": "P2_1/c", "property": "altermagnetism and spin splitting", "method": {"name": "r²SCAN+U (U = 1 eV on Cr and 1 eV on V)", "program": "dft", "known_error": "Its classing of a given order agreed with a second analysis for all 137 antiferromagnets in our tests, and r²SCAN overstated the largest splitting by 40% in the one metal that we set against photoemission (Yang et al., arXiv:2405.12575)."}, "notes": ["These values belong to the calculated collinear order, which may well not be the real one, and another order would have others.", "The remaining notes are on the crystal's structure and ground state.", "In our tests on oxides, the gap in r²SCAN with a U missed measured ones by 0.5 eV on average, and was about as often too wide as too narrow.", "r²SCAN+U can choose the wrong magnetic order, or give one to a crystal that really has none."], "values": {"is_altermagnet": true, "largest_spin_moment_within_a_sphere_μB": 2.28, "wave_type": "d", "mean_splitting_in_the_top_1_eV_of_filled_states_eV": 0.016, "mean_splitting_in_the_bottom_1_eV_of_empty_states_eV": 0.013, "largest_splitting_in_those_filled_states_eV": 0.094, "is_clearly_below_other_sorts_of_order": null, "best_other_order_less_best_altermagnet_meV_per_magnetic_atom": 2.1}, "structure": {"cell": {"a": 5.29, "b": 5.354, "c": 9.18, "beta": 125.14}, "sites": [["Ca", "4e", 0.2569, 0.0397, 0.7495], ["Cr", "2a", 0, 0, 0], ["V", "2d", 0.5, 0, 0.5], ["O", "4e", 0.1872, 0.014, 0.2559], ["O", "4e", 0.2522, 0.7057, 0.0352], ["O", "4e", 0.332, 0.2174, 0.0364]], "relaxed_in": "r²SCAN+U (U = 1 eV on Cr and 1 eV on V)", "starting_structure": "a calculated one from the Alexandria database"}, "ground_state": {"method": "r²SCAN+U", "program": "dft", "energy_above_hull_meV_per_atom": 41, "magnetic_order": "antiferromagnetic"}, "notes_on_the_results": {"notes": ["In the calculated order, spins are parallel out to 5.29 Å, and opposed in all of the Cr–Cr pairs at 5.32 Å and in none at 5.35 Å. The real crystal's pattern can be another.", "It is an altermagnet, of d-wave type. No translation or inversion takes one spin's atoms to the other's, but a twofold screw rotation does. So the two spins' bands are split, with a sign that changes across two surfaces through Γ. Of the orders that were searched, the best that isn't an altermagnet lies 2.4 meV per Cr higher. That compares the best order of each sort on the structure and k-points of the search's rougher runs, and so leaves out what each gains by relaxing. The two oppose about the same shares of the near pairs of spins, so a list of orders by those shares may show them as one. An order that alternates from cell to cell is no altermagnet. For each of the 7 distinct ways to double the cell, the one that is most like this order was also run, with no atom moved from this order's own relaxed structure. The lowest of those, which alternates across the (110) planes, lies 2.1 meV per Cr higher. The energy that is given for the best other order counts the lowest of the doubled cells too.", "The splittings leave out spin–orbit coupling, and are between each band and the same band of the other spin at its k-point. A mean splitting is over a mesh of 1,009 k-points that is skewed to keep off the planes where symmetry allows no splitting. The largest splitting found in the top 1 eV of the filled states is 0.094 eV, between −0.50 and −0.40 eV from the valence top, at a point near k = (0.34, 0.13, −0.05). Bands are paired in order of energy, which understates a splitting where they cross. Here k is in the reciprocal axes of the conventional cell."]}, "run_times": {"this_property": ["r²SCAN+U single point with band energies (20 atoms, 200 k-points, bands at 504 k-points, spin-polarised): 62 s on 16 vCPUs (AMD EPYC).", "r²SCAN+U single point, 8 runs (spin-polarised): from 16 s (20 atoms, 96 k-points) to 53 s (40 atoms, 48 k-points) on 16 vCPUs (AMD EPYC), summing to 4.4 min.", "Together these used 87 vCPU-minutes."]}}